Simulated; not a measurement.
{"formula": "Pu2Br4F", "space_group": "R-3m", "property": "relaxed structure and formation energy", "method": {"name": "r²SCAN+U (U = 1 eV on Pu)", "program": "dft", "known_error": "On 18 oxides and halides of Np and Pu in our tests, each left out of the fit of its elements' energies, it missed measured formation enthalpies by 0.04 eV per atom on average, but, partly against estimated enthalpies, it put some halides 0.05 to 0.27 too low."}, "notes": ["A learned potential took the relaxation's first steps, and DFT finished it. No distortion of lower symmetry was looked for, except any that an order of spins or orbitals brings, so the crystal may be unstable against one.", "The values with spin–orbit coupling rest on a further run, with no atom moved and the spins started along c. All the others leave it out.", "The hull is built from a list of measured and predicted phases of these elements, in the same method. Most of those were relaxed by a learned potential and then loosely by DFT, which in a few left the potential's cell as it was.", "The energies of the metals with a U, and of O₂, F₂ and Cl₂, each have a shift that is fitted to measured formation enthalpies.", "The density takes Pu's mass number as 244.", "A label such as Br1 counts that element's sites, in the structure's order.", "The formation energy is relative to Pu's fitted energy, solid Br₂ and F₂'s fitted energy.", "Our list of phases has no other structure of this formula, so none was compared.", "The moments on plutonium are the spins alone, without the orbital moment, which opposes the spin and is usually as large or larger. The real moments on plutonium, and their order, may be quite different, and in many such metals they vanish. With five 5f electrons plutonium's real moment is about 1 μB at most, and with six it is zero, so a larger spin here doesn't mean a larger real moment.", "Plutonium has no stable isotope, so this crystal is radioactive.", "The formation energy isn't corrected for spin–orbit coupling.", "r²SCAN+U can choose the wrong magnetic order, or give one to a crystal that really has none."], "caution": "Some of these results are doubtful; see the notes after them.", "values": {"formation_energy_eV_per_atom": -2.377, "energy_above_hull_meV_per_atom": 23, "band_gap_eV": 0.0, "states_at_fermi_level_per_eV_per_atom": 1.36, "unenhanced_sommerfeld_coefficient_mJ_per_K2_per_mol_of_atoms": 3.2, "density_g_per_cm3": 6.74, "volume_Å3_per_atom": 29.09, "magnetic_order": "ferromagnetic", "kind_of_order_is_decided_in_this_method": false, "net_moment_μB_per_formula_unit": 11.0, "band_gap_with_spin_orbit_eV": 0.0, "states_at_fermi_level_with_spin_orbit_per_eV_per_atom": 1.27, "dimensions_of_bonding": 3, "is_polar": false, "nearest_neighbours_Å": {"Pu–F": 2.26, "Pu–Br": 3.1}, "neighbours": {"Pu": "1 F at 2.26 Å and 7 Br (3 at 3.10, 3 at 3.19 and 1 at 3.20 Å) [PuFBr₇ cube]", "Br1": "4 Pu (3 at 3.19 and 1 at 3.20 Å)", "Br2": "3 Pu at 3.10 Å", "F": "2 Pu at 2.26 Å (180° apart)"}, "lowest_mixture_of_other_formulas": [{"formula": "Pu3Br7", "space_group": "P6_3mc", "share_of_atoms": 0.476, "formation_energy_eV_per_atom": -1.959, "structure_is_from": "Alexandria"}, {"formula": "Pu2Br5", "space_group": "P2_1/m", "share_of_atoms": 0.333, "formation_energy_eV_per_atom": -1.983, "structure_is_by_analogy": true}, {"formula": "PuF3", "space_group": "P6_3cm", "share_of_atoms": 0.191, "formation_energy_eV_per_atom": -4.229, "structure_is_by_analogy": true}], "energy_above_that_mixture_meV_per_atom": 23}, "structure": {"cell": {"a": 5.151, "c": 26.59}, "sites": [["Pu", "6c", 0, 0, 0.085], ["Br", "6c", 0, 0, 0.2052], ["Br", "6c", 0, 0, 0.386], ["F", "3a", 0, 0, 0]], "relaxed_in": "r²SCAN+U (U = 1 eV on Pu)", "before_relaxation": {"source": "a calculated one from the Alexandria database", "space_group": "R-3m", "cell": {"a": 5.142, "c": 26.609}, "sites": [["Pu", "6c", 0, 0, 0.0855], ["Br", "6c", 0, 0, 0.2051], ["Br", "6c", 0, 0, 0.3878], ["F", "3a", 0, 0, 0]]}}, "notes_on_the_results": {"notes": ["The states at the Fermi level are averaged over about 0.1 eV. Its bands overlap so little that this average may be what gives it most of them, so they and the Sommerfeld coefficient are only rough.", "Through its 7 Br and 1 F, Pu shares edges with 9 Pu, and a corner with 1 Pu.", "The magnetic order is undecided, since the lowest states are too close to rank with confidence.", "Occupations of the f shells' natural orbitals, out of 1 for each spin, with U = 1 eV on Pu: Pu, majority 1.00 × 3, 0.99 × 2, 0.51, 0.05 and minority 0.03, 0.01 × 6. These 5f orbitals are found without spin–orbit coupling, which would mix them, so the real states are combinations of them.", "The electrons with a U may settle in several states, and this is the lowest that a search found in this cell.", "Any gap is under 0.05 eV, as the valence and conduction bands touch or nearly do.", "The crystal comes out as a metal with its U, which suits insulators: a U favours moments, and an order of charges or orbitals that would open a gap can be missed."]}, "run_times": {"relaxation_and_ground_state": ["The learned potential PET-OMat, first guess at the structure, which DFT may not use (7 atoms): 8 s on 4 vCPUs (Intel Xeon).", "r²SCAN+U single point, 17 runs (spin-polarised): from 9 s (7 atoms, 32 k-points, light settings) to 2.6 min (7 atoms, 512 k-points) on 4 vCPUs, summing to 9.6 min.", "r²SCAN+U single point, 6 runs (spin-polarised): from 15 s (14 atoms, 54 k-points, light settings) to 2.5 min (14 atoms, 256 k-points) on 16 vCPUs (Intel Xeon), summing to 5.6 min.", "r²SCAN+U search for the lowest filling of the orbitals, 2 runs (7 atoms, 16 k-points, spin-polarised, light settings): 6 to 20 s each on 4 vCPUs.", "r²SCAN+U relaxation (7 atoms, 242 k-points, spin-polarised, 6 steps): 57 s on 16 vCPUs (Intel Xeon).", "r²SCAN+U single point with band energies, 3 runs (7 atoms, 512 k-points, spin-polarised): from 23 s (bands at 150 k-points) to 46 s (bands at 19 k-points) on 16 vCPUs, summing to 1.8 min.", "r²SCAN+U single point with density of states (7 atoms, 108 k-points, 864-point k-mesh for the density of states, spin-polarised): 19 s on 16 vCPUs (Intel Xeon).", "r²SCAN+U+SOC single point with density of states (7 atoms, 108 k-points, 864-point k-mesh for the density of states): 95 s on 16 vCPUs (Intel Xeon).", "Together these used 3.4 vCPU-hours."]}}